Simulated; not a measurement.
{"title": "SiH₄(g) + H* → SiH₃* + H₂(g), at a surface N atom on H-covered AlN(000-1)", "sort": "exchange with a surface group", "process": "epitaxy on AlN from the vapour, or its doping, pretreatment or contamination", "equation": "SiH₄(g) + H* → SiH₃* + H₂(g)", "surface": "H-covered AlN(000-1): the face that ends in N. Three top atoms in four bear H. The site is a surface N atom. In the equation, * marks a group on the surface.", "molecules": ["silane"], "series": [{"series": "exchange with a surface group, as the crystal changes (reaction: SiH₄(g) + H* → SiH₃* + H₂(g); face: (000-1); cover of the other sites: H)", "what_changes": "the crystal", "here": "AlN, at a surface N atom, with one top atom in four uncovered"}, {"series": "exchange with a surface group, as the face changes (reaction: SiH₄(g) + H* → SiH₃* + H₂(g); crystal: AlN; cover of the other sites: H)", "what_changes": "the face", "here": "(000-1), at a surface N atom, with one top atom in four uncovered"}, {"series": "exchange with a surface group, as the reaction changes (crystal: AlN; face: (000-1); cover of the other sites: H; at a surface N atom, with one top atom in four uncovered)", "what_changes": "the reaction", "here": "SiH₄(g) + H* → SiH₃* + H₂(g)"}], "method": {"slab": "The slab has 8 atomic layers, and was built at the bulk's r²SCAN+rVV10 lattice constants. Its lowest two layers are held, as is the underside's ending of H on three dangling bonds in four and NH₃ on the fourth. The top's reconstruction and cover were chosen, and weren't tested against others. For this record DFT relaxed all but the 45 held atoms of the slab's 126 (Al₄₈N₅₁H₂₇), in a periodic cell of 10.75 by 10.75 Å at 120° (1.00 nm²) that is 27.5 Å high.", "dft": "Plane-wave PAW DFT in our DFT code, with a cutoff of 510 eV (around which the plane waves fade out), a 2×2 mesh of k-points shifted from Γ by 0.5 and 0.5 of a step, Gaussian smearing of 0.02 eV and a dipole correction. Each gas is one molecule in a box, at the same cutoff. Structures were converged on r²SCAN+rVV10's own forces, to 0.03 eV/Å unless a doubt says otherwise, by our optimiser, in which a learned potential only chooses the next point. Each energy is then a single point with a search for lower electronic states, magnetic ones included. The values in HSE06-D3(BJ), rev-vdW-DF2, RPBE and ωB97M-V are such single points on r²SCAN+rVV10's structures, and not those methods' own minima or saddles. RPBE has no dispersion term, so can put a state that dispersion binds, as it does a large adsorbed molecule, far too high.", "search": "Paths were searched with the potential PET-MAD (PET-MAD-S 1.6, learned from r²SCAN without spin), with D3(BJ) added. From 2 choices of reacting atoms it relaxed 100 poses with the bonds half made, tried to climb from 16 of them to saddles, and drove the bonds from 10 other starts, and found 16 paths, repeats included. The choices were of these sorts: the molecule's H atom bonds to the surface group's H atom, and the rest of the molecule stays on the surface; the molecule's Si atom gives one of its own H atoms to the leaving group, and takes the surface's. One of the lowest paths was then tried in DFT. Each saddle has a negative curvature in DFT, and was followed down on both sides. A lower path, or another reaction altogether, may exist. Any barrier between the gas and the path's start wasn't searched for in DFT.", "zero_point_terms": "They are harmonic, from the vibrations of 10 atoms at and around the reacting bonds, with all the others held. Each is for r²SCAN+rVV10's own states, and needn't suit a method whose value is between others. ", "warnings": "The optimiser's points go through the program's interface for dynamics, which can warn of a trajectory's energy whenever the search jumps to an unrelated structure. A real change of electronic state at a given structure shows against its single point, and is then listed as a doubt."}, "known_errors": ["This sort of step hasn't been checked against measurements. Where 17 of our saddles' energies from the gas were set against experiments, mostly for small molecules on silicon and metals, r²SCAN+rVV10 was off by 0.38 eV on average (70% of their mean size), and too low in 16. On the same structures the error was 0.30 eV (55%) in rev-vdW-DF2, 0.28 eV (51%) in RPBE.", "In 94 random steps of this kind, a second search with two to four times the tries found a path more than 0.1 eV lower, or one with no barrier, in 6, where barriers averaged 1.0 eV. Six slower ones hadn't ended, and neither search can find a mechanism that wasn't among its routes.", "On our structures, mostly of non-metals, VASP's single points repeated 133 of r²SCAN+rVV10's barriers to 0.008 eV on average (1% of their mean size), and 159 reaction energies to 0.012 eV (1%). A finer k-mesh moved such values by under 0.01 eV on average (under 1%), and by 0.17 eV at most.", "Energies are electronic ones, extrapolated to no smearing, with no zero-point, thermal or entropy terms and no spin–orbit coupling. They hold for this slab and coverage, and the slab's size wasn't varied for this case."], "reacting_bonds": {"site_and_mechanism": "the molecule's H atom bonds to the surface group's H atom, and the rest of the molecule stays on the surface", "bonds_to_form": ["H128–H125"], "bonds_to_break": ["Si127–H128", "N5–H125"], "pairs_that_the_search_drew_together": ["Si127–N5"]}, "outcome": "One saddle was found on the path.", "values": [{"quantity": "barrier", "definition": "The energy of the saddle less that of the adsorbed complex. The path itself starts 0.06 eV above the latter, and no barrier between those two was calculated.", "eV": {"r²SCAN+rVV10": 0.71, "HSE06-D3(BJ)": 0.69, "rev-vdW-DF2": 0.75, "RPBE": 1.01, "ωB97M-V": 0.96}, "agreement": "The slab's 4 methods with dispersion span 0.27 eV, or 38% of r²SCAN+rVV10's value.", "zero_point_term_to_add_eV": {"r²SCAN+rVV10": -0.12}}, {"quantity": "saddle's energy from the gas", "definition": "The energy of the saddle less that of the reactants apart. It's negative where the saddle lies below the gas's level.", "eV": {"r²SCAN+rVV10": 0.35, "HSE06-D3(BJ)": 0.18, "rev-vdW-DF2": 0.42, "RPBE": 1.09, "ωB97M-V": 0.53}, "agreement": "The slab's 4 methods with dispersion agree on the sign, and span 0.35 eV, or 100% of r²SCAN+rVV10's value. RPBE, without dispersion, has the same sign as r²SCAN+rVV10.", "zero_point_term_to_add_eV": {"r²SCAN+rVV10": -0.07}}, {"quantity": "reverse barrier", "definition": "The energy of the saddle less that of the path's end.", "eV": {"r²SCAN+rVV10": 0.75, "HSE06-D3(BJ)": 0.7, "rev-vdW-DF2": 0.8, "RPBE": 0.89, "ωB97M-V": 0.98}, "agreement": "The slab's 4 methods with dispersion span 0.28 eV, or 37% of r²SCAN+rVV10's value.", "zero_point_term_to_add_eV": {"r²SCAN+rVV10": 0.0}}, {"quantity": "largest rise", "definition": "Each method's own largest rise from one state to a later one, between the reactants and the products, among the states that it calculated. In r²SCAN+rVV10 it's from the adsorbed complex to the saddle.", "eV": {"r²SCAN+rVV10": 0.71, "HSE06-D3(BJ)": 0.69, "rev-vdW-DF2": 0.75, "RPBE": 1.09, "ωB97M-V": 0.96}, "agreement": "The slab's 4 methods with dispersion span 0.27 eV, or 38% of r²SCAN+rVV10's value.", "zero_point_term_to_add_eV": {"r²SCAN+rVV10": -0.12}}, {"quantity": "adsorption energy", "definition": "The energy of the adsorbed complex less that of the reactants apart. It's negative where the gas binds, before it reacts. Only places near the reacting sites were searched.", "eV": {"r²SCAN+rVV10": -0.36, "HSE06-D3(BJ)": -0.51, "rev-vdW-DF2": -0.33, "RPBE": 0.09, "ωB97M-V": -0.43}, "agreement": "The slab's 4 methods with dispersion agree on the sign, and span 0.18 eV, or 50% of r²SCAN+rVV10's value. RPBE, without dispersion, has the opposite sign to r²SCAN+rVV10.", "zero_point_term_to_add_eV": {"r²SCAN+rVV10": 0.05}}, {"quantity": "reaction energy", "definition": "The energy of the products apart less that of the reactants apart. It's negative where the step releases energy. The surface after was relaxed from this path's end, and may not be in its lowest form.", "eV": {"r²SCAN+rVV10": -0.31, "HSE06-D3(BJ)": -0.39, "rev-vdW-DF2": -0.28, "RPBE": 0.19, "ωB97M-V": -0.33}, "agreement": "The slab's 4 methods with dispersion agree on the sign, and span 0.11 eV, or 35% of r²SCAN+rVV10's value. RPBE, without dispersion, has the opposite sign to r²SCAN+rVV10.", "zero_point_term_to_add_eV": {"r²SCAN+rVV10": -0.15}}, {"quantity": "reaction energy to the lowest product found", "definition": "The same equation's energy, to the lowest product of a separate search over sites and conformers, which a learned potential proposed and DFT relaxed. No path to that product was calculated. This case's series take this value. In it N5 is bonded to Si127, Al18, Al19 and Al15; Si127 is bonded to H129, H130, H131 and N5.", "eV": {"r²SCAN+rVV10": -0.5, "HSE06-D3(BJ)": -0.59, "rev-vdW-DF2": -0.46, "RPBE": 0.01, "ωB97M-V": -0.52}, "agreement": "The slab's 4 methods with dispersion agree on the sign, and span 0.13 eV, or 26% of r²SCAN+rVV10's value."}, {"quantity": "reaction energy before anything leaves", "definition": "The energy of the path's end less that of the reactants apart.", "eV": {"r²SCAN+rVV10": -0.41, "HSE06-D3(BJ)": -0.52, "rev-vdW-DF2": -0.38, "RPBE": 0.21, "ωB97M-V": -0.45}, "agreement": "The slab's 4 methods with dispersion agree on the sign, and span 0.14 eV, or 34% of r²SCAN+rVV10's value. RPBE, without dispersion, has the opposite sign to r²SCAN+rVV10.", "zero_point_term_to_add_eV": {"r²SCAN+rVV10": -0.07}}, {"quantity": "desorption energy of what leaves", "definition": "The energy of the products apart less that of the path's end. It includes the surface's relaxation afterwards, and no barrier to it was searched for.", "eV": {"r²SCAN+rVV10": 0.1, "HSE06-D3(BJ)": 0.13, "rev-vdW-DF2": 0.1, "RPBE": -0.01, "ωB97M-V": 0.12}, "agreement": "The slab's 4 methods with dispersion agree on the sign, and span 0.03 eV.", "zero_point_term_to_add_eV": {"r²SCAN+rVV10": -0.08}}], "rate_constants": {"about": "log₁₀ of rates in s⁻¹ over one saddle at one site, by harmonic transition-state theory. Each takes its method's energies, and r²SCAN+rVV10's quantum vibrations of the atoms that the zero-point terms cover, with those under 50 cm⁻¹ raised to that. The spread is that of the methods with dispersion. It isn't the whole error, since tunnelling, other paths, anharmonic motion and the other atoms' entropy are left out. None is given where a barrier is too low for the theory, or from a molecule that the method binds by under 3kT. They haven't been checked against measurements, and aren't rates of growth or etching.", "tables": [{"of": "From the gas over the saddle. It's for a free site and an ideal gas at 1 Torr, and holds while adsorbed molecules mostly desorb again. None is given where they would mostly fill the site. ", "rates": [{"celsius": 1100, "log10_per_second": {"r²SCAN+rVV10": 1.3, "HSE06-D3(BJ)": 1.9, "rev-vdW-DF2": 1.0, "RPBE": -1.5, "ωB97M-V": 0.6}, "spread_in_decades": 1.3}, {"celsius": 1350, "log10_per_second": {"r²SCAN+rVV10": 1.6, "HSE06-D3(BJ)": 2.1, "rev-vdW-DF2": 1.3, "RPBE": -0.7, "ωB97M-V": 1.0}, "spread_in_decades": 1.1}, {"celsius": 1600, "log10_per_second": {"r²SCAN+rVV10": 1.8, "HSE06-D3(BJ)": 2.3, "rev-vdW-DF2": 1.6, "RPBE": -0.2, "ωB97M-V": 1.3}, "spread_in_decades": 1.0}]}, {"of": "From the adsorbed complex over the saddle. The molecule can desorb instead, so this doesn't rank gases by how readily they react. ", "rates": [{"celsius": 1100, "log10_per_second": {"r²SCAN+rVV10": null, "HSE06-D3(BJ)": 9.1, "rev-vdW-DF2": null, "RPBE": null, "ωB97M-V": 8.1}}, {"celsius": 1350, "log10_per_second": {"r²SCAN+rVV10": null, "HSE06-D3(BJ)": 9.4, "rev-vdW-DF2": null, "RPBE": null, "ωB97M-V": null}}]}]}, "states": {"about": "All of these are r²SCAN+rVV10's, unless a key names another method. An atom's number is its place in the cell, and a bonded neighbour is any atom within about 1.3 times the sum of the covalent radii, which at a saddle can be a mere contact. Energies count from the surface before the step, with any arriving gas far away. An imaginary wavenumber is from DFT's curvature along a direction that the optimiser's model gave, so its size is a lower limit. Stiff vibrations are the harmonic ones above 1300 cm⁻¹, of the atoms around the reacting bonds alone. A slab's gap and edges are those of the whole thin slab at its k-points, surface states and underside included, so they aren't the material's own. Those points omit Γ, so they can overstate even the slab's gap, and serve only to compare states. Where a molecule has no bound empty level, its LUMO is a state of its box. The dipole is the whole cell's, and is positive where its positive end is on top.", "in_order": [{"state": "the surface before the step", "is": "a minimum", "lengths_Å": {"N5–H125": 1.02}, "stiff_vibrations_per_cm": [3429], "bonded_neighbours_Å": {"N5": "H125 1.02, Al18 1.89, Al19 1.91, Al15 1.91", "H125": "N5 1.02"}, "bader_charges_e": {"N5": -2.03, "H125": 0.34}, "gap_eV": {"r²SCAN+rVV10": 3.64, "HSE06-D3(BJ)": 4.09}, "band_edges_from_the_vacuum_eV": {"r²SCAN+rVV10": {"highest_filled": -4.29, "lowest_empty": -0.66}, "HSE06-D3(BJ)": {"highest_filled": -4.77, "lowest_empty": -0.68}}, "dipole_e_Å": 1.01}, {"state": "the arriving gas", "is": "a molecule of SiH₄", "lengths_Å": {"Si127–H128": 1.48}, "stiff_vibrations_per_cm": [2237, 2242, 2243, 2244], "bonded_neighbours_Å": {"Si127": "H130 1.48, H129 1.48, H128 1.48, H131 1.48", "H128": "Si127 1.48"}, "bader_charges_e": {"Si127": 2.77, "H128": -0.69}, "homo_lumo_gap_eV": {"r²SCAN+rVV10": 8.81, "HSE06-D3(BJ)": 9.0}}, {"state": "the adsorbed complex", "is": "a minimum off the path, the lowest that was found with the gas whole, which may lie at another site", "energy_eV": -0.36, "lengths_Å": {"Si127–H128": 1.48, "Si127–N1": 2.88, "Si127–Al15": 3.84}, "stiff_vibrations_per_cm": [2141, 2219, 2231, 2231, 3428], "bonded_neighbours_Å": {"N1": "Al13 1.82, Al23 1.82, Al15 1.82", "Al15": "N1 1.82, N27 1.89, N5 1.91, N3 1.91", "Si127": "H131 1.48, H128 1.48, H129 1.48, H130 1.50", "H128": "Si127 1.48"}, "bader_charges_e": {"N1": -2.42, "Al15": 2.5, "Si127": 2.78, "H128": -0.7, "sum over the atoms from the gas": -0.05}, "gap_eV": {"r²SCAN+rVV10": 3.73, "HSE06-D3(BJ)": 4.23}, "dipole_e_Å": 0.75}, {"state": "the path's start", "is": "a minimum", "energy_eV": -0.31, "lengths_Å": {"H128–H125": 2.13, "Si127–H128": 1.58, "N5–H125": 1.02, "Si127–N5": 3.69}, "other_bonds_since_the_reactants": "N10–Si127 formed"}, {"state": "the saddle", "is": "a saddle", "energy_eV": 0.35, "lengths_Å": {"H128–H125": 0.96, "Si127–H128": 1.95, "N5–H125": 1.4, "Si127–N5": 3.65}, "angles_deg": {"Si127–H128–H125": 123, "N5–H125–H128": 166}, "imaginary_wavenumber_per_cm": 868, "stiff_vibrations_per_cm": [1314, 1371, 1843, 1944, 2134, 2150], "bonded_neighbours_Å": {"N5": "Al19 1.83, Al18 1.83, Al15 1.86", "H125": "H128 0.96", "Si127": "H130 1.49, H131 1.49, H129 1.53, N10 1.78", "H128": "H125 0.96"}, "bader_charges_e": {"N5": -2.27, "H125": 0.3, "Si127": 2.85, "H128": -0.45}, "gap_eV": {"r²SCAN+rVV10": 3.87, "HSE06-D3(BJ)": 4.35}, "dipole_e_Å": 0.53, "other_bonds_since_the_reactants": "N10–Si127 formed"}, {"state": "the path's end", "is": "a minimum", "energy_eV": -0.41, "lengths_Å": {"H128–H125": 0.75, "Si127–H128": 3.88, "N5–H125": 2.66, "Si127–N5": 3.58}, "stiff_vibrations_per_cm": [2146, 2182, 2214, 4278], "bonded_neighbours_Å": {"N5": "Al19 1.79, Al18 1.80, Al15 1.83", "H125": "H128 0.75", "Si127": "H130 1.48, H131 1.49, H129 1.50, N10 1.74", "H128": "H125 0.75"}, "bader_charges_e": {"N5": -2.43, "H125": 0.04, "Si127": 2.89, "H128": -0.06}, "gap_eV": {"r²SCAN+rVV10": 3.8, "HSE06-D3(BJ)": 4.31}, "dipole_e_Å": 0.79, "other_bonds_since_the_reactants": "N10–Si127 formed"}, {"state": "the surface after the step", "is": "a minimum", "lengths_Å": {"Si127–N5": 3.57}, "stiff_vibrations_per_cm": [2146, 2179, 2215], "bonded_neighbours_Å": {"N5": "Al19 1.79, Al18 1.80, Al15 1.83", "Si127": "H130 1.48, H131 1.49, H129 1.50, N10 1.74"}, "bader_charges_e": {"N5": -2.44, "Si127": 2.89}, "gap_eV": {"r²SCAN+rVV10": 3.74, "HSE06-D3(BJ)": 4.25}, "band_edges_from_the_vacuum_eV": {"r²SCAN+rVV10": {"highest_filled": -4.52, "lowest_empty": -0.78}, "HSE06-D3(BJ)": {"highest_filled": -5.02, "lowest_empty": -0.77}}, "dipole_e_Å": 0.81, "other_bonds_since_the_reactants": "N10–Si127 formed"}, {"state": "the leaving gas", "is": "a molecule of H₂", "lengths_Å": {"H128–H125": 0.74}, "stiff_vibrations_per_cm": [4427], "bonded_neighbours_Å": {"H125": "H128 0.74", "H128": "H125 0.74"}, "bader_charges_e": {"H125": 0.0, "H128": 0.0}, "homo_lumo_gap_eV": {"r²SCAN+rVV10": 10.91, "HSE06-D3(BJ)": 11.49}}]}, "structures": {"about": "Positions in Å of the reacting groups and the atoms that hold them, with the vacuum along +z. The slab is periodic in its plane, so two bonded atoms may be printed a cell apart. The minima and saddles are r²SCAN+rVV10's.", "the path's start": "N5 1.80 3.10 16.32; N10 1.81 6.18 16.39; Al15 0.93 1.49 15.77; Al18 3.59 3.09 15.73; Al19 0.91 4.66 15.74; H125 1.84 3.16 17.34; Si127 1.77 6.25 18.22; H128 2.56 4.89 18.34; H129 0.96 7.64 18.07; H130 0.58 5.68 18.98; H131 2.85 7.00 18.98", "the saddle": "N5 1.81 3.12 16.30; N10 1.78 6.18 16.43; Al15 0.96 1.54 15.81; Al18 3.55 3.09 15.73; Al19 0.91 4.61 15.73; H125 2.03 3.74 17.54; Si127 1.71 6.23 18.21; H128 2.22 4.35 18.25; H129 1.28 7.69 18.40; H130 0.54 5.61 18.89; H131 3.02 6.30 18.93", "the path's end": "N5 1.80 3.12 16.30; N10 1.79 6.21 16.42; Al15 0.97 1.56 15.82; Al18 3.52 3.09 15.76; Al19 0.92 4.57 15.75; H125 2.78 2.80 18.75; Si127 1.78 6.17 18.15; H128 3.22 2.78 19.36; H129 1.33 7.49 18.70; H130 0.87 5.15 18.72; H131 3.14 5.95 18.72"}, "run_times": ["relaxations with the learned potential PET-MAD and D3(BJ) (126 atoms): 39 s on 8 vCPUs (AMD EPYC).", "search for the step's paths with the learned potential PET-MAD and D3(BJ), 2 runs (131 atoms): 2,454 to 2,465 s each on 16 vCPUs (AMD EPYC, Intel Xeon).", "r²SCAN+rVV10 relaxation in our DFT code, with the learned potential PET-MAD choosing the steps, 10 runs (126 to 131 atoms): 34 to 139 s each on 16 vCPUs (AMD EPYC, AMD EPYC 9755, Intel Xeon, Intel Xeon 6975P-C).", "r²SCAN+rVV10 single point in our DFT code, with a search for lower electronic states, 13 runs (126 to 131 atoms): 57 to 194 s each on 16 vCPUs (AMD EPYC, Intel Xeon).", "r²SCAN+rVV10 relaxation of a molecule in our DFT code, with the learned potential PET-MAD choosing the steps, 2 runs (2 to 5 atoms): 17 to 19 s each on 8 vCPUs (AMD EPYC, Intel Xeon).", "r²SCAN+rVV10 single point of a molecule in our DFT code, with a search for lower electronic states, 2 runs (2 to 5 atoms): 17 to 20 s each on 8 vCPUs (AMD EPYC).", "r²SCAN+rVV10 search for saddles and their ends in our DFT code, with the learned potential PET-MAD choosing the steps (131 atoms): 874 s on 16 vCPUs (AMD EPYC 9755).", "search for the lowest product with the learned potential PET-MAD and D3(BJ), 2 runs (131 atoms): 216 to 272 s each on 16 vCPUs (AMD EPYC, Intel Xeon).", "rev-vdW-DF2 single point in our DFT code, with a search for lower electronic states, 2 runs (126 to 129 atoms): 37 to 53 s each on 16 vCPUs (AMD EPYC).", "RPBE single point in our DFT code, with a search for lower electronic states, 2 runs (126 to 129 atoms): 44 to 93 s each on 16 vCPUs (AMD EPYC).", "HSE06-D3(BJ) single point in our DFT code, with a search for lower electronic states (129 atoms): 17 s on one H100.", "ωB97M-V single point in our DFT code, with a search for lower electronic states (129 atoms): 37 s on one H100.", "rev-vdW-DF2 single point of a molecule in our DFT code, with a search for lower electronic states, 2 runs (2 to 5 atoms): 8 to 10 s each on 8 vCPUs (AMD EPYC).", "RPBE single point of a molecule in our DFT code, with a search for lower electronic states, 2 runs (2 to 5 atoms): 5 to 6 s each on 8 vCPUs (AMD EPYC).", "HSE06-D3(BJ) single point of a molecule in our DFT code, with a search for lower electronic states, 2 runs (2 to 5 atoms): 8 to 15 s each on 8 vCPUs (AMD EPYC).", "ωB97M-V single point of a molecule in our DFT code, with a search for lower electronic states, 2 runs (2 to 5 atoms): 25 to 37 s each on 8 vCPUs (AMD EPYC).", "HSE06-D3(BJ) single point in our DFT code, with a search for lower electronic states (126 atoms): 21 s on one H200.", "ωB97M-V single point in our DFT code, with a search for lower electronic states (126 atoms): 36 s on one H200.", "rev-vdW-DF2 single points on 4 structures in our DFT code, with a search for lower electronic states (131 atoms): 319 s on 16 vCPUs (Intel Xeon).", "RPBE single points on 4 structures in our DFT code, with a search for lower electronic states (131 atoms): 180 s on 16 vCPUs (Intel Xeon).", "HSE06-D3(BJ) single points on 4 structures in our DFT code, with a search for lower electronic states (131 atoms): 4,449 s on 16 vCPUs (Intel Xeon).", "ωB97M-V single points on 4 structures in our DFT code, with a search for lower electronic states (131 atoms): 136 s on one H100.", "r²SCAN+rVV10 force constants by finite differences in our DFT code, 5 runs (126 to 131 atoms): 232 to 1,239 s each on 16 vCPUs (AMD EPYC, Intel Xeon).", "r²SCAN+rVV10 force constants by finite differences in our DFT code, 2 runs (2 to 5 atoms): 19 to 48 s each on 8 vCPUs (AMD EPYC)."]}